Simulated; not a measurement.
{"subject": "Segregation of P in place of Si to the coincidence interface of C54 TiSi2(001) with N-terminated TiN(111)", "series": ["Guests in place of Si at the coincidence interface of C54 TiSi2(001) with N-terminated TiN(111), in which the guest changes", "P in place of Si at the interfaces of TiSi2 (C54), in which the other material or the faces that meet changes"], "method": "Plane-wave PAW r²SCAN, at a cutoff of 510 eV, with no spin–orbit coupling, zero-point energy or entropy. The periodic cell has 253 sites and one guest for every 1.38 nm² of the interface, 12.6 Å from its images. Its size is fixed, and its second interface, whose atoms are held, is 11.9 Å away across the TiSi2. The learned potential PET-MAD proposed forms at the interface from 114 starts. r²SCAN relaxed 11 of those forms, mostly the likeliest to be lowest. The perfect crystal, in a cell of 96 sites, was searched likewise. Throughout, the perfect crystal included, the guest replaces one Si atom. It may prefer another sort of site, which isn't compared here. A guest beside a vacancy wasn't tried, and a large one may lie lower there. Nor was it tried on the sites of the TiN or inside that, where it may lie lower. Relaxations ran to 0.015 eV/Å, looser than the program's default, on 4 k-points with a Gaussian smearing of 0.25 eV. Each energy is a single point on 21 k-points, at a smearing of 0.15 eV, with a search for lower electronic states, extrapolated to no smearing. In those the program solves a few k-points and interpolates to the rest, which isn't its default, and the search's trials take a coarser mesh. The other cells' meshes are about as dense. The other methods are such single points on r²SCAN's lowest structures, scaled to their own volume of TiSi2: PBEsol (480 eV, lengths × 0.996) and RPBE (480 eV, lengths × 1.0114). Neighbours are an element's atoms up to 1.25 times as far as its nearest. A segregation energy is a form's energy less that of the guest's lowest form in the perfect crystal, so a negative one means that the interface binds it. Whether the guest would dissolve or precipitate isn't tested.", "known_errors": "In our tests on 6 cases at interfaces, twice the area moved the lowest segregation energy by 0.04 eV on average (8% of the mean size, and at most 0.11 eV), and the change in the work of separation by 0.07 eV on average (8% of the mean size, and at most 0.18 eV). Harder searches on other potentials found a form over 0.05 eV lower, in the bulk or at the interface, in none of 20 random cases, and on the faces in 4 of 20. None of those tests had a compound wire or SiO2. ", "lab_check": "Too few measurements could be compared to pass or fail our segregation energies at interfaces. Against the only one, a loosely measured enthalpy at Al's interface with Al₂O₃, r²SCAN bound the guest too weakly, by 57% of the measured size.", "clean_interface": {"method": "r²SCAN", "surface_cells_of_wire_and_partner": [7, 19], "angle_between_their_shortest_lattice_vectors_deg": 4.2, "wire_strain_percent": 0, "partner_principal_strains_percent": [-3.1, -3.6], "wire_thickness_A": 11.9, "partner_thickness_A": 9.1, "wire_atoms_in_a_full_layer": 21, "wire_atoms_added_at_the_interface": -6, "wires_outer_layers": [{"atoms": 15, "spacing_from_the_partners_first_layer_A": 1.25}], "pairs_across_the_interface": {"Si-N": {"shortest_A": 1.71, "within_2.18_A": {"pairs_per_nm2": 8.7, "mean_A": 1.79}}, "Si-Ti": {"shortest_A": 2.63, "within_3.25_A": {"pairs_per_nm2": 7.3, "mean_A": 2.9}}, "Ti-N": {"shortest_A": 1.96, "within_2.77_A": {"pairs_per_nm2": 17.4, "mean_A": 2.04}}, "Ti-Ti": {"shortest_A": 2.81, "within_3.84_A": {"pairs_per_nm2": 17.4, "mean_A": 2.94}}}, "parted_face": "The faces keep the interface's own arrangement or number of atoms, so they aren't both perfect.", "work_of_adhesion_against_a_perfect_face_J_m2": 3.46, "work_of_parting_one_layer_within_the_wire_J_m2": 2.88, "doubts": ["Some of these results are doubtful; see the notes after them."], "found_by": "learned potentials' searches over translations and the number of the wire's formula units, with the lowest forms relaxed in r²SCAN. The orientation and termination were chosen, and the interface was kept sharp.", "antisites": "The clean interface already has Ti on a site of the crystal's Si (0.5 Å from the plane) and Si on sites of the crystal's Ti (2.7 to 3.0 Å from the plane). Sites here are named by their atoms in the clean cell. So a guest or vacancy in such an atom's place is really on the other sublattice, and its binding includes that antisite's removal, while the other element in its place restores the crystal's order.", "notes_on_the_results": {"doubts": ["At this strain the bare N-terminated face is metastable. "]}}, "doubts": ["Some of these results are doubtful; see the notes after them."], "in_the_perfect_crystal": [{"form": "in place of Si", "r²SCAN": {"site_without_the_guest": {"neighbours": "5 Si at a mean 2.66 Å and 5 Ti at a mean 2.67 Å", "Voronoi_volume_A3": 13.9}, "guest_to_neighbours_A": {"Ti": [2.5, 2.5, 2.69, 2.69, 2.76], "Si": [2.53, 2.54, 2.66, 2.88, 2.88]}, "guest_Voronoi_volume_A3": 13.9, "largest_move_of_the_host_A": 0.07, "guest_Bader_charge_e": -1.16}}], "at_the_interface": [{"form": "in place of Si, 2.6 Å from the plane", "such_places_per_nm2": 0.73, "r²SCAN": {"site_without_the_guest": {"neighbours": "5 Si at a mean 2.63 Å and 3 Ti at a mean 2.60 Å", "Voronoi_volume_A3": 15.9}, "guest_off_that_site_A": 0.49, "guest_to_neighbours_A": {"Si": [2.27, 2.27], "Ti": [2.5, 2.55, 2.61]}, "guest_Voronoi_volume_A3": 15.7, "largest_move_of_the_host_A": 1.55, "guest_Bader_charge_e": -1.55, "segregation_energy_eV": -0.22}}, {"form": "in place of Si, 2.8 Å from the plane", "such_places_per_nm2": 0.73, "r²SCAN": {"site_without_the_guest": {"neighbours": "4 Ti at a mean 2.60 Å, 5 Si at a mean 2.75 Å and 2 N at a mean 3.73 Å", "Voronoi_volume_A3": 15.5}, "guest_to_neighbours_A": {"Ti": [2.43, 2.48, 2.53, 2.62], "Si": [2.45, 2.71, 2.93, 2.96], "N": [3.31, 3.99]}, "guest_Voronoi_volume_A3": 15.5, "largest_move_of_the_host_A": 0.09, "guest_Bader_charge_e": -1.18, "segregation_energy_eV": -0.2}}, {"form": "in place of Si, 2.6 Å from the plane", "such_places_per_nm2": 0.73, "r²SCAN": {"site_without_the_guest": {"neighbours": "3 Si at a mean 2.48 Å, 5 Ti at a mean 2.71 Å and 1 N at a mean 3.29 Å", "Voronoi_volume_A3": 15.0}, "guest_to_neighbours_A": {"Si": [2.38, 2.52, 2.66], "Ti": [2.59, 2.61, 2.62, 2.66, 2.87], "N": [3.26]}, "guest_Voronoi_volume_A3": 15.0, "largest_move_of_the_host_A": 0.11, "guest_Bader_charge_e": -1.33, "segregation_energy_eV": -0.09}}, {"form": "in place of Si, 2.5 Å from the plane", "such_places_per_nm2": 0.73, "r²SCAN": {"site_without_the_guest": {"neighbours": "4 Ti at a mean 2.69 Å, 7 Si at a mean 2.83 Å and 3 N at a mean 3.78 Å", "Voronoi_volume_A3": 15.3}, "guest_off_that_site_A": 0.61, "guest_to_neighbours_A": {"Si": [2.4, 2.69, 2.8], "Ti": [2.43, 2.46, 2.64, 2.75]}, "guest_Voronoi_volume_A3": 15.8, "largest_move_of_the_host_A": 0.74, "guest_Bader_charge_e": -1.22, "segregation_energy_eV": -0.08}}, {"form": "off its site, 2.2 Å from the plane, with one Si site left empty 1.6 Å away", "such_places_per_nm2": 0.73, "r²SCAN": {"site_without_the_guest": {"neighbours": "4 Si at a mean 2.46 Å and 3 Ti at a mean 2.64 Å", "Voronoi_volume_A3": 14.4}, "guest_off_that_site_A": 1.58, "guest_to_neighbours_A": {"Si": [2.31, 2.64, 2.71, 2.78], "Ti": [2.5, 2.56, 2.61, 2.81], "N": [3.05, 3.36, 3.55]}, "guest_Voronoi_volume_A3": 15.1, "largest_move_of_the_host_A": 0.88, "guest_Bader_charge_e": -1.27, "segregation_energy_eV": -0.08}}, {"form": "in place of Si, 2.7 Å from the plane", "such_places_per_nm2": 0.73, "r²SCAN": {"site_without_the_guest": {"neighbours": "5 Si at a mean 2.62 Å and 5 Ti at a mean 2.64 Å", "Voronoi_volume_A3": 13.5}, "guest_to_neighbours_A": {"Si": [2.41, 2.55, 2.6, 2.93], "Ti": [2.48, 2.52, 2.59, 2.62, 2.68]}, "guest_Voronoi_volume_A3": 13.9, "largest_move_of_the_host_A": 0.79, "guest_Bader_charge_e": -1.38, "segregation_energy_eV": 0.04}}, {"form": "in place of Si, 3.0 Å from the plane (the roomiest site)", "such_places_per_nm2": 0.73, "r²SCAN": {"site_without_the_guest": {"neighbours": "5 Si at a mean 2.61 Å and 4 Ti at a mean 2.95 Å", "Voronoi_volume_A3": 16.6}, "guest_off_that_site_A": 0.31, "guest_to_neighbours_A": {"Si": [2.27, 2.27], "Ti": [2.79, 2.82, 2.9, 3.43]}, "guest_Voronoi_volume_A3": 17.2, "largest_move_of_the_host_A": 0.43, "guest_Bader_charge_e": -1.41, "segregation_energy_eV": 0.51}}, {"form": "in place of Si, 0.9 Å from the plane (the tightest site)", "such_places_per_nm2": 0.73, "r²SCAN": {"site_without_the_guest": {"neighbours": "2 N at a mean 1.79 Å", "Voronoi_volume_A3": 11.6}, "guest_off_that_site_A": 0.78, "guest_to_neighbours_A": {"N": [1.75], "Si": [2.29, 2.41, 2.84], "Ti": [2.38, 2.51, 2.93]}, "guest_Voronoi_volume_A3": 13.1, "largest_move_of_the_host_A": 0.49, "guest_Bader_charge_e": -0.31, "segregation_energy_eV": 0.81}}], "lowest_form": {"segregation_energy_eV": {"r²SCAN": -0.22, "RPBE": -0.15}, "agreement": "The methods agree on the sign. In r²SCAN and RPBE the interface binds the guest. They span 0.07 eV, or 32% of the largest."}, "cohesion": {"method": "The cell is parted between its two materials by 13 Å of vacuum, with a dipole correction, and relaxed. The change in the work of separation is the guest's energy on the faces less that in its lowest form at the interface (Rice and Wang's measure), so a positive one strengthens it and a negative one embrittles it. This is ideal brittle parting, with no plasticity, and it matters only as far as the guest gathers there. r²SCAN relaxed 4 of the potential's forms on the faces. The two materials stay joined at the cell's second interface.", "lab_check": "This sort missed its lab check, of the sign of a guest's effect on adhesion. With the guest in the lowest form that counted on either face, r²SCAN (in some cases r²SCAN+rVV10) had the right sign in 12 of 13 cases where it lowers a measured adhesion, and in 6 of 11 where it raises one (3 of 11 before we found values on oxides' faces unsound, and stopped counting them). With the guest kept on the wire's face those were 9 of 13 and 9 of 11. Most of the measurements are loose, and a bare face can be far more reactive than a real one.", "doubts": ["Some of these results are doubtful; see the notes after them."], "with_the_guest_on_the_face_of_the_wire": {"form": "in place of Si, in the outermost plane of the face of TiSi2", "r²SCAN": {"site_without_the_guest": {"neighbours": "1 Si at a mean 2.31 Å and 3 Ti at a mean 2.56 Å"}, "guest_to_neighbours_A": {"Si": [2.26], "Ti": [2.47, 2.49, 2.55]}, "largest_move_of_the_host_A": 0.38, "guest_Bader_charge_e": -1.44, "change_in_work_function_eV": -0.01, "segregation_energy_eV": -1.2}, "change_in_work_of_separation_eV_per_guest": {"r²SCAN": -0.97, "RPBE": -1.0}, "at_this_coverage": {"r²SCAN": {"J_m2": -0.11, "percent_of_the_clean_work": -2.6}}, "agreement": "The methods agree on the sign. In r²SCAN and RPBE it lowers the work of this parting, which may not be the easiest. They span 0.03 eV, or 3% of the largest."}, "with_the_guest_on_the_face_of_the_other_material": "No form there counted, so there's no value, though that parting may be the easier one.", "notes_on_the_results": {"doubts": ["In r²SCAN and RPBE, on the faces, the cell without the guest is magnetic, which may be an artefact.", "The clean TiSi2 parts more easily within itself, so this isn't where the joint would break, and its own atoms may also gain by staying on the other face.", "So its faces are metastable, and the value of a guest that disturbs them is unsure by up to about 3.9 eV."]}}, "structure": {"about": "The lowest form at the interface, relaxed in r²SCAN, in Å, from the guest outwards. The interface is normal to z.", "cell": [[11.873, 4.132, 0.0], [2.315, 12.397, 0.0], [0.306, 0.094, 21.004]], "atoms": "P 0.00 0.00 0.00; Si 0.20 2.26 -0.06; Si 1.10 -0.97 1.74; Ti -2.41 -0.47 -0.45; Ti 0.01 -0.71 -2.45; Ti 2.46 -0.75 -0.43; Si -1.28 -2.68 -0.60; Si -2.50 0.44 1.85; Si 2.56 1.97 -0.35; Si 1.34 -2.89 -0.78; Si -0.10 2.16 -2.47; N -1.25 0.43 3.07; Si -2.48 2.29 -0.02; N 1.72 0.14 2.98; N 0.19 -2.23 2.66; Si -2.27 0.78 -2.60; Si 2.38 0.74 -2.52; Si -2.92 -2.16 1.32; Ti 3.29 0.87 1.86; Si -0.57 -3.59 1.73; Si 2.39 -1.98 -2.63; Si -2.43 -1.99 -2.61; N 0.48 2.84 3.01; Si 2.97 -2.59 1.37; Ti -0.91 3.73 1.81; Ti 0.19 -0.47 4.22; Si 0.00 -3.53 -2.67; Ti 1.98 3.51 1.86; N -2.78 -2.00 3.07; Si 4.71 0.69 -0.29; Ti -1.01 2.11 4.16; Si -4.78 0.61 -0.41; Si -1.21 0.01 -4.70; Ti 2.35 3.45 -2.48; Ti -0.09 -4.87 -0.40; Ti -2.48 3.42 -2.49; Ti 1.81 1.88 4.20; N -3.93 0.67 2.92; N -2.39 3.11 3.03; N 3.04 -2.40 3.11; Ti 1.16 1.40 -4.64; Si 1.20 -1.32 -4.70; Ti -2.68 -0.32 4.31; Si 1.76 -4.65 1.42; Si -4.81 -1.88 -0.22; Si -2.70 -4.49 0.37; N 3.43 2.62 3.02; Si -2.30 4.73 -0.29; Si 4.77 -2.26 -0.15; Si -0.07 4.66 -2.56; Ti -1.40 -2.90 4.27; Ti 3.17 -0.75 4.25; Ti 4.76 -0.76 -2.37; Ti -4.75 -0.69 -2.51; Ti 1.55 -3.14 4.25; Si 2.49 4.94 -0.25; N 4.64 0.03 3.03; Ti -1.19 -2.70 -4.71; Si -1.20 2.77 -4.68; N 0.34 1.15 5.47; Si 0.05 5.60 -0.41; N -1.35 -4.53 3.04; Si 4.70 2.03 -2.43; N -1.25 -1.26 5.48; Ti -2.38 -4.72 -2.33; Ti -3.81 4.04 1.80; Si 3.54 -0.02 -4.64; Ti 4.71 3.45 -0.29; Si -4.88 1.92 -2.60; N 1.62 -1.47 5.46; Ti 2.37 -4.81 -2.44; N 1.46 -4.82 3.13; Si -3.52 -1.32 -4.72; Ti -3.58 1.38 -4.67; Si -4.58 -3.25 -2.47; Ti -3.81 2.33 4.23; N -2.50 1.37 5.51; N -0.74 5.47 2.91; Ti 0.58 4.53 4.27; Si 1.13 4.14 -4.67; Si 4.93 3.37 2.15; N 2.14 5.16 3.05; Si 1.21 -4.15 -4.68; Si 4.79 -3.40 -2.48; N 3.22 0.93 5.51; Ti 3.59 -2.76 -4.63; Si 3.58 2.78 -4.64; Ti -4.27 -2.73 4.22; Ti 4.71 1.65 4.37; Ti -1.43 -6.23 1.87; N 0.03 -3.86 5.47; N -5.71 -1.71 3.07; N -0.90 3.77 5.51; Ti -2.22 4.75 4.26; Ti -1.15 0.40 6.70; N 1.98 3.54 5.49; N -4.41 -4.35 3.00; Ti -5.74 -3.33 1.86; Ti 1.76 0.17 6.71; Si -5.03 -4.74 -0.59; Ti -5.43 -0.11 4.33; Ti 4.45 -3.37 4.19; Si 1.15 0.01 -6.88; Ti 3.46 4.29 4.28; Si 2.23 6.13 -2.50; N -4.13 -1.07 5.54; Ti -0.04 -5.57 4.25; Si -1.18 -1.24 -6.84; Ti 0.13 -2.20 6.74; Si -3.59 -4.13 -4.62; Si -3.65 4.11 -4.60; Ti -1.16 1.43 -6.93; N -2.87 -3.65 5.48; Si 4.72 4.85 -2.47; Si -1.17 -5.43 -4.61; Ti 0.48 2.83 6.72; N 4.51 -1.69 5.52; Ti -3.02 -5.27 4.17; Si 1.18 2.81 -6.73; N 2.92 -4.08 5.48; Ti 1.19 -2.74 -6.86; Ti -2.75 -1.97 6.74; Si 4.57 6.16 -0.23; N 5.05 4.90 3.08; Ti -4.50 -6.00 1.75; Ti 3.01 -2.40 6.73; Si -3.64 -0.03 -6.85; N -3.75 4.00 5.49; Si 3.58 -1.37 -6.77; Ti -2.40 3.05 6.75; Ti 3.53 1.38 -6.85; Ti -4.02 0.63 6.79; N 0.25 -0.54 7.93; Ti -5.93 -2.71 -4.59; Ti 3.38 2.60 6.77; Si -1.19 4.17 -6.72; Ti 3.51 5.52 -4.61; Si -1.21 -4.11 -6.80; Si -3.53 2.84 -6.71; N 4.89 3.33 5.55; Ti 4.63 -0.01 6.82; Ti -1.47 -4.59 6.71; Ti -3.61 -2.76 -6.91; N -1.02 2.10 7.96; Si -4.79 -6.34 -2.48; Ti 1.39 -4.81 6.73; N 1.87 1.88 7.96; N -2.62 -0.33 8.01; N -1.60 -6.23 5.49; Si 5.83 4.15 -4.63; N -1.37 -2.94 7.95; Si 3.47 4.12 -6.75; N 3.11 -0.73 8.03; Si 3.54 -4.16 -6.74; N 1.50 -3.14 7.96; N -5.76 -3.44 5.52; Ti -0.77 5.44 6.78; Ti 6.43 5.73 1.81; Ti 2.11 5.20 6.80; N 3.64 5.92 5.51; Ti -5.92 -5.11 4.19; Ti 1.14 5.58 -6.81; Ti -5.61 -1.76 6.79; Ti -3.55 -6.85 -4.61; Si -0.09 -1.97 -8.91; N -3.88 2.30 7.99; Ti -4.36 -4.38 6.79; N 0.59 4.49 8.01; Si -5.87 -5.44 -4.54; Ti 0.36 1.13 9.15; Si -0.01 0.56 -9.25; N -4.48 -6.00 5.50; Ti -1.22 -1.29 9.18; Si -3.47 -5.48 -6.74; Ti 5.18 6.64 4.21; Si 5.95 2.85 -6.77; N 4.74 1.66 8.04; N -4.25 -2.71 8.03; N -5.94 -6.76 3.01; Ti 2.45 -0.78 -9.14; Ti 1.60 -1.48 9.25; Ti -2.47 -0.58 -9.18; Si 2.38 2.39 -8.91; N -2.28 4.71 8.01; Si -2.47 2.45 -8.93; Ti 0.00 3.51 -8.96; Ti -2.50 1.32 9.22; N 4.40 -3.33 7.99; N 3.50 4.26 8.00; N -0.12 -5.54 7.99; Ti 5.01 4.98 6.76; Si -6.00 -4.17 -6.61; Ti 3.21 0.96 9.28; Si 2.51 -3.45 -8.92; Ti 0.03 -3.86 9.20; Si -4.53 1.02 -8.85; Ti -0.91 3.73 9.27; Si -2.50 -3.27 -9.16; Si 4.74 0.27 -8.86; N -2.99 -5.32 8.03; Ti 1.97 3.56 9.24; Si 6.86 7.40 -0.61; Ti 0.12 -4.79 -8.98; Si 5.91 6.92 -4.64; Ti -4.10 -1.05 9.31; Si -2.31 4.84 -8.72; N 6.53 5.72 5.49; Ti -2.89 -3.64 9.20; Si 3.59 6.93 -6.76; Si 4.94 -2.13 -8.82; N 6.64 7.36 2.98; Si 2.32 4.89 -8.90; Ti 4.47 -1.68 9.28; N -1.03 0.40 10.40; Ti 2.88 -4.07 9.22; Si -5.29 -2.31 -8.86; Ti 5.89 5.52 -6.84; N 1.63 0.27 10.47; N 0.13 -2.24 10.37; N 0.48 2.77 10.29; Ti 4.65 3.47 -8.99; Ti -4.75 3.59 -8.93; Ti -3.79 3.95 9.25; Ti 4.88 3.34 9.27; N -2.62 -2.06 10.48; N -2.40 2.94 10.34; N 6.38 4.03 8.04; Si -2.37 -6.05 -8.96; Ti -4.79 -4.78 -8.78; N 2.63 -2.50 -10.49; N -5.87 -5.09 8.04; Ti -5.88 -6.85 -6.66; Ti -5.98 -6.75 6.76; Ti -1.59 -6.25 9.25; N 3.39 2.63 10.46; N -1.81 -4.71 -10.12; N -4.24 0.47 -10.50; N 4.51 0.05 10.45; N 1.40 -4.78 10.29; N -1.09 5.31 -10.09; Ti -5.78 -3.42 9.31; Ti 3.61 5.94 9.21; N 5.11 6.65 8.00; N 2.11 5.21 10.40; Si 4.66 6.11 -9.01; Ti 6.60 7.38 6.75; Ti -4.53 -6.04 9.32; N -4.34 -4.38 10.33; N -5.90 -1.76 -10.44; N 4.69 4.99 -10.48; Ti 6.52 5.71 9.27; N -6.41 -6.90 -10.45; N 6.60 7.36 10.31"}, "notes_on_the_results": {"doubts": ["A form that counts at the interface moves three or more of the host's atoms by over 0.6 Å in this narrow cell, so its energy may depend on the coverage. ", "In PBEsol, at the interface, there's no value. Another form or spin state lies over 0.05 eV below r²SCAN's lowest there, in that method."]}, "run_times": ["relaxations with the learned potential PET-MAD, which propose the guest's sites, 3 runs (96 to 253 atoms): 114 to 1,063 s each on 16 vCPUs (AMD EPYC, Intel Xeon).", "r²SCAN relaxation, 2 runs (96 atoms): 71 to 77 s each on 8 vCPUs (AMD EPYC).", "r²SCAN single point, with a search for lower electronic states, in the DFT code, 2 runs (96 atoms): 318 to 2,647 s each on 8 vCPUs (AMD EPYC, Intel Xeon).", "PBEsol stresses of the perfect crystal, for its lattice, in the DFT code (6 atoms): 76 s on 16 vCPUs (AMD EPYC).", "PBEsol single point, with a search for lower electronic states, in the DFT code, 2 runs (96 atoms): 182 to 624 s each on 8 vCPUs (AMD EPYC, Intel Xeon).", "RPBE stresses of the perfect crystal, for its lattice, in the DFT code (6 atoms): 59 s on 16 vCPUs (AMD EPYC).", "RPBE single point, with a search for lower electronic states, in the DFT code, 2 runs (96 atoms): 148 to 150 s each on 8 vCPUs (AMD EPYC).", "r²SCAN relaxation, 11 runs (253 atoms): 19 to 41 s each on one H100.", "r²SCAN relaxation, 16 runs (253 atoms): 383 to 1,355 s each on 16 vCPUs (AMD EPYC, AMD EPYC 9755, Intel Xeon, Intel Xeon Platinum 8259CL).", "r²SCAN single point, with a search for lower electronic states, in the DFT code (253 atoms): 1,067 s on 32 vCPUs (AMD EPYC).", "r²SCAN single point, with a search for lower electronic states, in the DFT code, 11 runs (253 atoms): 57 to 182 s each on one H100.", "PBEsol single point, with a search for lower electronic states, in the DFT code, 4 runs (253 atoms): 35 to 71 s each on one H100.", "PBEsol single point, with a search for lower electronic states, in the DFT code (253 atoms): 901 s on 32 vCPUs (Intel Xeon).", "RPBE single point, with a search for lower electronic states, in the DFT code, 4 runs (253 atoms): 36 to 83 s each on one H100.", "RPBE single point, with a search for lower electronic states, in the DFT code (253 atoms): 505 s on 32 vCPUs (AMD EPYC).", "r²SCAN single point, with a search for lower electronic states, in the DFT code, in which at least one calculation stopped for want of memory (253 atoms): 2,854 s on 32 vCPUs (Intel Xeon)."]}